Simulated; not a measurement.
{"formula": "V2Ir2GeSi", "space_group": "Pm", "property": "relaxed structure and formation energy", "method": {"name": "r²SCAN", "program": "dft", "known_error": "On alloys and other crystals with few anions or none in our tests, it missed measured formation enthalpies by 0.05 eV per atom and volumes by 1.5% on average. Its competing phases and elements may have used any of our builds. Put on one zero, their energies agreed within 0.13 meV per atom in nine of ten, but about one magnetic run in fifty ended in another state."}, "notes": ["A learned potential took the relaxation's first steps, and DFT finished it. No distortion of lower symmetry was looked for, except any that an order of spins or orbitals brings, so the crystal may be unstable against one.", "The values with spin–orbit coupling rest on a further run, with no atom moved. All the others leave it out.", "The hull is built from a list of measured and predicted phases of these elements, in the same method. Most of those were relaxed by a learned potential and then loosely by DFT, which in a few left the potential's cell as it was.", "In our tests the cohesive energies of 22 transition metals missed by 0.4 eV per atom on average, and a compound carries its elements' errors in proportion.", "A label such as V1 counts that element's sites, in the structure's order.", "The formation energy is relative to bcc V, fcc Ir, diamond Ge and diamond Si.", "Our list of phases has no other structure of this formula, so none was compared.", "In an intermetallic compound, boride, carbide or silicide of a transition metal, the gap in r²SCAN can be too wide as well as too narrow."], "caution": "Some of these results are doubtful; see the notes after them.", "structure": {"cell": {"a": 9.967, "b": 4.066, "c": 9.972, "beta": 109.44}, "sites": [["V", "1a", 0, 0, 0], ["V", "1a", 0.2478, 0, 0.7504], ["V", "1a", 0.4976, 0, 0.4963], ["V", "1a", 0.7503, 0, 0.2491], ["V", "1b", 0.124, 0.5, 0.3727], ["V", "1b", 0.3738, 0.5, 0.1236], ["V", "1b", 0.6251, 0.5, 0.875], ["V", "1b", 0.8726, 0.5, 0.6241], ["Ir", "1a", 0.0011, 0, 0.2465], ["Ir", "1a", 0.246, 0, 0.9994], ["Ir", "1a", 0.499, 0, 0.7491], ["Ir", "1a", 0.7437, 0, 0.4947], ["Ir", "1b", 0.1223, 0.5, 0.6287], ["Ir", "1b", 0.3727, 0.5, 0.3681], ["Ir", "1b", 0.6294, 0.5, 0.1278], ["Ir", "1b", 0.8776, 0.5, 0.8779], ["Ge", "1a", 0.4995, 0, 0.0001], ["Ge", "1a", 0.7495, 0, 0.749], ["Ge", "1a", 0.9978, 0, 0.4983], ["Ge", "1b", 0.3723, 0.5, 0.622], ["Si", "1a", 0.249, 0, 0.2478], ["Si", "1b", 0.1239, 0.5, 0.8756], ["Si", "1b", 0.6232, 0.5, 0.3726], ["Si", "1b", 0.8759, 0.5, 0.1248]], "relaxed_in": "r²SCAN", "before_relaxation": {"source": "a calculated one from the Open Quantum Materials Database", "space_group": "Pm", "cell": {"a": 10.008, "b": 4.083, "c": 10.014, "beta": 109.44}, "sites": [["V", "1a", 0, 0, 0], ["V", "1a", 0.248, 0, 0.7507], ["V", "1a", 0.4977, 0, 0.4961], ["V", "1a", 0.7502, 0, 0.249], ["V", "1b", 0.1239, 0.5, 0.3722], ["V", "1b", 0.3735, 0.5, 0.1236], ["V", "1b", 0.6256, 0.5, 0.8755], ["V", "1b", 0.8729, 0.5, 0.624], ["Ir", "1a", 0.0008, 0, 0.2458], ["Ir", "1a", 0.2455, 0, 0.9995], ["Ir", "1a", 0.4994, 0, 0.7494], ["Ir", "1a", 0.7437, 0, 0.4944], ["Ir", "1b", 0.1226, 0.5, 0.6289], ["Ir", "1b", 0.3728, 0.5, 0.3678], ["Ir", "1b", 0.6294, 0.5, 0.1283], ["Ir", "1b", 0.8781, 0.5, 0.8781], ["Ge", "1a", 0.4991, 0, 0.0004], ["Ge", "1a", 0.75, 0, 0.7489], ["Ge", "1a", 0.9981, 0, 0.4979], ["Ge", "1b", 0.3727, 0.5, 0.6218], ["Si", "1a", 0.2489, 0, 0.248], ["Si", "1b", 0.1241, 0.5, 0.8757], ["Si", "1b", 0.6233, 0.5, 0.3728], ["Si", "1b", 0.8756, 0.5, 0.1246]]}}, "values": {"formation_energy_eV_per_atom": -0.65, "energy_above_hull_meV_per_atom": 30, "cohesive_energy_eV_per_atom": 6.01, "band_gap_eV": 0.47, "gap_is_direct": false, "least_direct_gap_eV": 0.78, "density_g_per_cm3": 10.23, "volume_Å3_per_atom": 15.88, "magnetic_order": "none", "formation_energy_with_spin_orbit_eV_per_atom": -0.646, "band_gap_with_spin_orbit_eV": 0.42, "least_direct_gap_with_spin_orbit_eV": 0.69, "dimensions_of_bonding": 3, "is_polar": true, "nearest_neighbours_Å": {"V–Ir": 2.44, "Ir–Si": 2.46, "Ir–Ge": 2.5}, "neighbours": {"V1": "4 Ir (2 at 2.45 and 2 at 2.47 Å), 5 Si (1 at 2.86 and 4 at 2.87 Å) and 1 Ge at 2.89 Å", "V2 and V8": "4 Ir at 2.47 to 2.52 Å, 2 Si at 2.87 to 2.90 Å and 4 Ge at 2.87 to 2.89 Å", "V3 and V5": "4 Ir at 2.46 to 2.56 Å, 3 Si at 2.86 to 2.88 Å and 3 Ge at 2.87 to 2.91 Å", "V4 and V6": "4 Ir at 2.44 to 2.53 Å, 2 Ge at 2.86 to 2.88 Å and 4 Si at 2.87 to 2.88 Å", "V7": "4 Ir (2 at 2.50 and 2 at 2.51 Å), 5 Ge (4 at 2.88 and 1 at 2.91 Å) and 1 Si at 2.88 Å", "Ir1, Ir2 and Ir6": "4 V at 2.44 to 2.51 Å, 3 Si at 2.47 to 2.48 Å and 1 Ge at 2.52 to 2.53 Å", "Ir3": "4 Ge at 2.50 Å and 4 V (2 at 2.50, 1 at 2.51 and 1 at 2.52 Å)", "Ir4, Ir7 and Ir8": "4 V at 2.46 to 2.53 Å, 2 Si at 2.46 to 2.47 Å and 2 Ge at 2.51 to 2.52 Å", "Ir5": "1 Si at 2.46 Å, 4 V (1 at 2.47, 2 at 2.48 and 1 at 2.56 Å) and 3 Ge (2 at 2.51 and 1 at 2.52 Å)", "Ge1, Ge2, Ge3 and Ge4": "4 Ir at 2.50 to 2.53 Å and 6 V at 2.86 to 2.91 Å", "Si1, Si2, Si3 and Si4": "4 Ir at 2.46 to 2.48 Å and 6 V at 2.86 to 2.90 Å"}, "lowest_mixture_of_other_formulas": [{"formula": "VIrGe", "space_group": "F-43m", "share_of_atoms": 0.5, "formation_energy_eV_per_atom": -0.561, "structure_is_from": "Alexandria"}, {"formula": "VIrSi", "space_group": "Pnma", "share_of_atoms": 0.5, "formation_energy_eV_per_atom": -0.799, "structure_is_by_analogy": true}], "energy_above_that_mixture_meV_per_atom": 30}, "notes_on_the_results": {"notes": ["With a gap as narrow as this crystal's, r²SCAN can put the wrong valley lowest, as it does in Ge.", "No moments survive from a start with parallel spins.", "The band gap is indirect, from the zone-boundary point k = (0.5, 0.5, −0.5) to the zone-boundary point k = (0, 0.5, 0). The least direct gap lies at a point near k = (0.08, 0, −0.09). Here k is in the reciprocal axes of the conventional cell."]}, "run_times": {"relaxation_and_ground_state": ["The learned potential PET-OMat, first guess at the structure, which DFT may not use (24 atoms): 8 s on 4 vCPUs (Intel Xeon).", "r²SCAN single point, 2 runs (24 atoms): 32 s (36 k-points) and 60 s (24 k-points, spin-polarised) on 4 vCPUs (AMD EPYC).", "r²SCAN single point, 2 runs (24 atoms): 21 s (100 k-points) and 25 s (128 k-points) on 16 vCPUs (AMD EPYC).", "r²SCAN relaxation (24 atoms, 48 k-points, 5 steps): 23 s on 16 vCPUs (AMD EPYC).", "r²SCAN single point with band energies, 3 runs (24 atoms, 72 k-points): from 30 s (bands at 51 k-points) to 48 s (bands at 133 k-points) on 16 vCPUs (AMD EPYC), summing to 1.9 min.", "r²SCAN+SOC single point with band energies (24 atoms, 36 k-points, bands at 13 k-points): 64 s on 16 vCPUs (AMD EPYC).", "Together these used 72 vCPU-minutes."]}}